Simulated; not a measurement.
{"property": "charge levels of a point defect", "host": "wurtzite ZnO", "formula": "ZnO", "space_group": "P6_3mc", "defect": "Ag on a site of Zn", "symbol": "Ag_Zn", "method": "The defects' values and the gaps are calculated by DFT, and not measured. The main ones are the hybrid HSE06's, with PBE0's and r²SCAN's beside them where those were obtained. The program is the DFT code, a plane-wave PAW code, at 420 eV, with one mean-value k-point in each supercell. In every functional the cell is held at r²SCAN's lattice, and the host's sites and the distances between them are r²SCAN's. At each charge r²SCAN relaxed many starts in the small cell (sites, bonds made or broken, spins and random moves), and the best of those in the main cell. HSE06 then relaxed the best few at the charges that might be stable, with further starts where a carrier might settle on one atom. PBE0, whose gap is wider, relaxed HSE06's lowest states again. Charged cells have Kumagai and Oba's correction (Phys. Rev. B 89, 195205), by our own code, with the static permittivity. Band edges are the perfect crystal's in the same functional, a hybrid's from a coarse mesh plus r²SCAN's change to a fine one, and they aren't shifted to the measured gap. As a check of the size, r²SCAN's lowest structures were relaxed again in the large cell. There is no spin–orbit coupling, dispersion term or vibrational energy. Each run's spin is collinear and fixed. Open shells with no net spin were tried only on dangling bonds in a covalent crystal, or where some moments had turned over by themselves. Holes on separate anions were mostly tried only with parallel spins, so their net spin is undecided.", "known_error": "Against 60 measured levels of pairs, most of them in Si and none a deep one in an oxide, this method's HSE06 missed by 0.09 eV on average and by at most 0.42, so close levels or spins may be in the wrong order, and 14 of the 60 came out metastable or at or beyond a band's edge. Against 18 measured binding energies HSE06 missed by 0.21 eV on average and by at most 0.74, nearly always binding too strongly. Other functionals' values weren't checked against measurements. Levels in wide-gap oxides and nitrides are probably less sure, since they move with the share of exact exchange. The large cell moved about 95% of r²SCAN's levels and bindings by 0.09 eV or less, though it tends to move a layered host's further. Searching 61 defects again, with three times the random moves, found a lower state in HSE06 for 5 of them, by 0.2 to 0.5 eV, and at 7 of 183 stable charges.", "definitions": "Each charge has the lowest sites, shape and spin that were found for it, so a level may join states on unlike sites. Levels are thermodynamic. Stable charges, structures and unlabelled values are HSE06's. A level at or just beyond an edge is of a localised state, and may lie inside the real gap, above all where HSE06's is too narrow. Another functional's values are for the same charges, from its own valence band, and may lie outside its own gap. They're left out where no such state was obtained in it, or its lowest isn't counted. A state isn't counted if a carrier has over 30% of its weight spread on the far half of the atoms, so shallow, hydrogen-like levels are missing, and such a donor or acceptor shows as charged across the gap. Nor is one in which the host breaks down at an extreme charge, by joining its anions with more holes than the parts bring or by further atoms leaving their sites, though most that have a milder charge's shape do count, as do most pairs with v_O at +2. Such states weren't searched in full. A state's energy is its cell's less the perfect cell's, with its electrons exchanged at the valence band's top and no reservoir for its atoms. Its nearest atoms are in Å from its middle. An atom's moment is the spin in its share of the cell, which can be a neighbour's dangling bond's. A small v is a vacancy.", "notes_with_values_in_HSE06_unless_they_name_another_method": [], "band_gap_eV": {"HSE06": 2.53, "PBE0": 3.21, "r2SCAN": 1.24}, "stable_charges_in_HSE06": [1, 0, -1], "charge_transition_levels": [{"transition": "(+1/0)", "above_valence_band_eV": {"HSE06": 0.28, "PBE0": 0.62, "r2SCAN": -0.09, "r2SCAN_in_the_large_cell": -0.07}, "below_conduction_band_in_HSE06_eV": 2.25}, {"transition": "(0/-1)", "above_valence_band_eV": {"HSE06": 1.14, "PBE0": 1.5, "r2SCAN": 0.49, "r2SCAN_in_the_large_cell": 0.5}, "below_conduction_band_in_HSE06_eV": 1.39}], "states": [{"method": "HSE06", "charge": 2, "stable_for_fermi_levels_eV": null, "net_spin_μB": 3, "structure": "One Ag lies on a 4-fold site of Zn, with 4 O at 2.07 to 2.08 Å. Its largest moments, in μB, are 0.68 on Ag, 0.47 on O, 0.47 on O, 0.45 on O and 0.45 on O.", "energy_eV": {"HSE06": -4270.004}, "of_which_Kumagai_Oba_correction_eV": 0.881}, {"method": "HSE06", "charge": 1, "stable_for_fermi_levels_eV": [0.0, 0.28], "net_spin_μB": 2, "structure": "One Ag lies on a 4-fold site of Zn, with 4 O at 2.08 to 2.13 Å. Its largest moments, in μB, are 0.61 on Ag, 0.40 on O, 0.40 on O, 0.21 on O and 0.18 on O.", "energy_eV": {"HSE06": -4270.442}, "of_which_Kumagai_Oba_correction_eV": 0.272, "nearest_atoms": ["Ag 0.00 0.00 0.00", "O 0.21 -2.01 -0.52", "O -1.64 1.18 -0.53", "O 0.12 0.06 2.12", "O 1.79 1.03 -0.51"], "next_state_found": {"method": "HSE06", "higher_by_eV": {"HSE06": 0.02}, "net_spin_μB": 2, "structure": "One Ag lies on a 4-fold site of Zn, with 4 O at 2.09 to 2.12 Å. Its largest moments, in μB, are 0.59 on Ag, 0.40 on O, 0.40 on O, 0.21 on O and 0.18 on O."}}, {"method": "HSE06", "charge": 0, "stable_for_fermi_levels_eV": [0.28, 1.14], "net_spin_μB": 1, "structure": "One Ag lies on a 4-fold site of Zn, with 4 O at 2.08 to 2.21 Å. Its largest moments, in μB, are 0.45 on Ag and 0.32 on O.", "energy_eV": {"HSE06": -4270.165}, "of_which_Kumagai_Oba_correction_eV": 0, "nearest_atoms": ["Ag 0.00 0.00 0.00", "O 0.00 0.00 2.08", "O 1.80 1.06 -0.64", "O -0.02 -2.09 -0.65", "O -1.82 1.06 -0.66"], "next_state_found": {"method": "HSE06", "higher_by_eV": {"HSE06": 0.03}, "net_spin_μB": 1, "structure": "One Ag lies on a 4-fold site of Zn, with 4 O at 2.08 to 2.28 Å. Its largest moments, in μB, are 0.44 on Ag, 0.18 on O, 0.15 on O and 0.11 on O."}}, {"method": "HSE06", "charge": -1, "stable_for_fermi_levels_eV": [1.14, 2.53], "net_spin_μB": 0, "structure": "One Ag lies on a 4-fold site of Zn, with 4 O at 2.28 to 2.29 Å.", "energy_eV": {"HSE06": -4269.028}, "of_which_Kumagai_Oba_correction_eV": 0.093, "nearest_atoms": ["Ag 0.00 0.00 0.00", "O 0.01 0.01 2.28", "O 0.01 -2.13 -0.83", "O -1.84 1.08 -0.82", "O 1.85 1.08 -0.82"]}], "search": {"charges_tried": [-3, -2, -1, 0, 1, 2], "r2SCAN_relaxations_in_the_small_cell": 243, "r2SCAN_relaxations_in_the_main_cell": 15, "HSE06_relaxations": 17}, "host_crystal": {"lattice": "relaxed in r²SCAN", "primitive_cell_Å": ["3.2351 0.0000 0.0000", "-1.6176 2.8017 0.0000", "0.0000 0.0000 5.2112"], "atoms_Å": ["Zn 0.0000 1.8678 5.2096", "Zn 1.6176 0.9339 2.6040", "O 0.0000 1.8678 1.9767", "O 1.6176 0.9339 4.5823"], "static_permittivity_in_r2SCAN_xx_yy_zz": [8.8, 8.8, 9.7], "supercells": {"small": {"atoms": 72, "nearest_image_Å": 10}, "main": {"atoms": 140, "nearest_image_Å": 12.4, "matrix": [[2, 4, -1], [1, -3, -1], [-4, -3, -1]], "k_point": [0.23, -0.23, 0.25]}, "large": {"atoms": 280, "nearest_image_Å": 16}}}, "run_times": ["search of many r²SCAN relaxations, four at a time, in the small cell, 6 runs (72 atoms): 284 to 1,500 s each on 16 vCPUs (AMD EPYC).", "r²SCAN relaxation, in the main cell, 16 runs: 40 to 250 s each on 8 vCPUs (AMD EPYC).", "HSE06 band edges, in the primitive cell (4 atoms): 8 s on 32 vCPUs (AMD EPYC).", "r²SCAN band edges, in the primitive cell, 2 runs (4 atoms): 5 to 10 s each on 32 vCPUs (AMD EPYC).", "HSE06 relaxation, in the main cell, 18 runs: 5 to 17 s each on one H100.", "r²SCAN relaxation, in the large cell: 57 s on 32 vCPUs (AMD EPYC).", "r²SCAN relaxation, in the large cell, 4 runs: 6 to 16 s each on one H100.", "PBE0 relaxation, in the main cell, 5 runs: 5 to 12 s each on one H100.", "PBE0 band edges, in the primitive cell (4 atoms): 7 s on 32 vCPUs (AMD EPYC)."]}